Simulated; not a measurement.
{"formula": "MgAu8Ga2", "space_group": "P-1", "property": "band gap", "method": {"name": "HSE06, without phonons or spin–orbit coupling", "program": "dft", "known_error": "In our tests HSE06 closed several narrow gaps, of up to 0.3 eV, and an optical one of 0.75 eV. A zero can also be false where the real crystal has a lower symmetry."}, "values": {"band_gap_eV": 0.0, "band_gap_with_spin_orbit_eV": null}, "structure": {"cell": {"a": 4.847, "b": 6.128, "c": 7.423, "alpha": 108.75, "beta": 105.43, "gamma": 99.1}, "sites": [["Mg", "1a", 0, 0, 0], ["Au", "2i", 0.1838, 0.9658, 0.3803], ["Au", "2i", 0.2114, 0.4461, 0.339], ["Au", "2i", 0.2939, 0.6514, 0.0453], ["Au", "2i", 0.3737, 0.8595, 0.761], ["Ga", "2i", 0.267, 0.3772, 0.684]], "relaxed_in": "r²SCAN", "starting_structure": "a calculated one from the Alexandria database"}, "ground_state": {"method": "r²SCAN", "program": "dft", "energy_above_hull_meV_per_atom": 19, "band_gap_eV": 0.0, "band_gap_with_spin_orbit_eV": 0.0, "magnetic_order": "none"}, "notes_on_the_results": {"notes": ["HSE06 with spin–orbit coupling wasn't run, since so plain a metal would have no gap with it either."]}, "run_times": {"this_property": ["HSE06 single point with band energies (11 atoms, 84 k-points, bands at 13 k-points): 39 s on 16 vCPUs (AMD EPYC)."]}}